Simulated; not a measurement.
{"formula": "Ra2PuO2(PO4)2", "space_group": "C2/m", "property": "magnetic ordering temperature, exchange couplings and magnons", "method": {"name": "r²SCAN+U (U = 1 eV on Pu) fit to collinear orders' energies, with a classical Monte Carlo", "program": "The DFT code and UppASD 6.0.2", "known_error": "Our tests had too few crystals with such spins to give its error."}, "notes": ["These values belong to the calculated collinear order, which may well not be the real one, and another order would have others.", "The couplings are from the energies of collinear orders, with the relaxed crystal held. 10 runs were made, in cells of up to 30 atoms. The k-meshes have 24 points.", "The remaining notes are on the crystal's structure and ground state.", "Nearly all the compounds of Ra from which the hull is built are copies of like elements' compounds, so a missing competing phase is likelier than usual.", "With spin–orbit coupling a gap in r²SCAN+U is usually too narrow, so it needn't be nearer the real one than the gap without.", "r²SCAN+U can choose the wrong magnetic order, or give one to a crystal that really has none."], "caution": "The crystal's structure or ground state is in some doubt; see the notes after the results.", "values": {"curie_temperature_K": null}, "structure": {"cell": {"a": 12.745, "b": 5.539, "c": 7.158, "beta": 102.35}, "sites": [["Ra", "4i", 0.3347, 0, 0.2926], ["Pu", "2a", 0, 0, 0], ["P", "4i", 0.3555, 0, 0.7814], ["O", "4i", 0.0229, 0, 0.7675], ["O", "4i", 0.2462, 0, 0.6433], ["O", "4i", 0.4475, 0, 0.6779], ["O", "8j", 0.1369, 0.2763, 0.0822]], "relaxed_in": "r²SCAN+U (U = 1 eV on Pu)", "starting_structure": "a guess, made by putting other elements into another crystal's structure, with its cell estimated from like compounds, by learned potentials and a fit to DFT's volumes"}, "ground_state": {"method": "r²SCAN+U", "program": "dft", "energy_above_hull_meV_per_atom": 0, "magnetic_order": "ferromagnetic", "kind_of_order_is_decided_in_this_method": false}, "notes_on_the_results": {"notes": ["Because of the f moments of Pu, none of the figures below is given as a value.", "They are fitted to E = −Σ J e·e over pairs of unit vectors, so a positive J favours parallel spins. There are 5 couplings, out to 9.1 Å, which take in those of longer bonds. They have as many terms as there are energies, so nothing tests the fit. The spins are Pu 2.0 μB, by the orders' net moments. Spin–orbit coupling is left out, and the functional describes the f moments of Pu badly, so what follows may be far from the truth.", "No coupling reaches 0.01 meV, so its spins are as good as free, and there are no values.", "The remaining notes are on the crystal's structure and ground state.", "The ground state's moments on plutonium are the spins alone, without the orbital moments that spin–orbit coupling brings. The real moments on plutonium, and their order, may be quite different, or they may vanish.", "The magnetic order is undecided, since the lowest states are too close to rank with confidence."]}, "run_times": {"this_property": ["r²SCAN+U single point, 10 runs (30 atoms, 24 k-points, spin-polarised): 19 to 71 s each on 16 vCPUs, summing to 6.5 min."]}}